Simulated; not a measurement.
{"formula": "PdGeS3", "space_group": "C2/m", "property": "vacancy", "of": {"defect": "Ge vacancy", "ends_as": "S on Ge's site beside a vacancy of S", "charge": 0}, "method": {"name": "r²SCAN+rVV10 supercell, relaxed in a fixed cell", "program": "dft", "known_error": "In 25 pure metals the vacancy's energy was 0.3 eV from the measured one on average and up to 1.1 eV off, and five vacancies other than O's in compounds with a gap were 0.2 to 1.1 eV too low; no alloy or metallic compound was checked, and of magnetic compounds only two oxides, whose O vacancies were 0.3 and 0.9 eV too high."}, "notes": ["It is in a supercell of 60 atoms that repeats every 10.4 Å.", "In the compound the chemical potential of Ge is at most its element's, and wherever it is lower, the vacancy costs less by as much.", "Only the neutral defect was calculated, though in a crystal with a gap a charged one may cost less.", "The remaining notes are on the crystal's structure and ground state.", "The gap in r²SCAN+rVV10 is typically 20 to 30% too narrow, by our tests."], "caution": "Some of these results are doubtful; see the notes after them.", "structure": {"cell": {"a": 14.185, "b": 3.462, "c": 9.102, "beta": 106.76}, "sites": [["Pd", "4i", 0.1137, 0, 0.4724], ["Ge", "4i", 0.4145, 0, 0.1917], ["S", "4i", 0.1289, 0, 0.9679], ["S", "4i", 0.3227, 0, 0.3543], ["S", "4i", 0.4221, 0, 0.7073]], "relaxed_in": "r²SCAN+rVV10", "starting_structure": "a calculated one from the Materials Project"}, "values": {"formation_energy_with_its_atom_put_in_its_element_eV": 3.46, "element_as": "Ge (space group Fd-3m)", "change_of_net_moment_muB": 0.0}, "ground_state": {"method": "r²SCAN+rVV10", "program": "dft", "energy_above_hull_meV_per_atom": 0, "magnetic_order": "none"}, "notes_on_the_results": {"notes": ["With no atom moved, it would take 6.00 eV in a run without spin, and perhaps far less with spin.", "Relaxing moves the nearest atoms: 4 S by 0.10 to 2.13 Å inwards. One S atom moves into the empty site and leaves its own, so the defect is an antisite beside a vacancy of S. The distances that shorten by 0.4 Å or more, to under 3.6 Å, are 1 S–S from 3.46 to 2.04 Å, 2 S–S from 3.64 to 2.12 Å and 1 Ge–S from 5.38 to 3.55 Å.", "The crystal's gap in r²SCAN+rVV10 is 1.33 eV, and the vacancy leaves no level deep in it, and no free electrons or holes. Its filled levels lie up to about 0.1 eV above the valence band.", "A learned potential (PET-OMat) gave DFT its first guess. It also pushed the atoms around this vacancy to look for other minima, and the lowest that it reached in that way led DFT to a higher form. Nine further starting structures for DFT had a new bond or two between the vacancy's anions, or one anion moved into the empty site. One of the second kind gave the lowest form. Also relaxed: the same site from a pushed guess, 0.23 eV higher (its largest move is S's 1.77 Å and its shortest new contact is S–S at 2.10 Å); the same site from a starting structure with bonded anions, 0.43 eV higher (its largest move is S's 1.12 Å and its shortest new contact is S–S at 2.14 Å); the same site from the undistorted crystal, 0.54 eV higher (its largest move is S's 0.99 Å and its shortest new contact is S–S at 2.12 Å); the same site from its first guess, 0.66 eV higher."]}, "run_times": {"this_property": ["The learned potential PET-OMat, relaxations of a supercell with a vacancy (59 atoms, 1 defect position): 41 s on 16 vCPUs (AMD EPYC).", "r²SCAN+rVV10 relaxation in a fixed cell, 19 runs (9 k-points): from 40 s (59 atoms, 7 steps) to 93 s (59 atoms, 15 steps) on 16 vCPUs (AMD EPYC), summing to 19 min.", "r²SCAN+rVV10 single point, 30 runs (59 atoms): from 21 s (9 k-points) to 54 s (9 k-points, spin-polarised) on 16 vCPUs (AMD EPYC), summing to 21 min.", "r²SCAN+rVV10 single point, 2 runs (10 atoms): 10 s (90 k-points) and 14 s (54 k-points) on 4 vCPUs (AMD EPYC).", "Together these used 11 vCPU-hours.", "Its runs, timed or not, include those on the perfect crystal, but not any shared ones behind its element's energy."]}}